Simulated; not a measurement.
{"formula": "Li2NiP2S6", "space_group": "P312", "property": "magnetic ordering temperature, exchange couplings and magnons", "method": {"name": "r²SCAN fit to collinear orders' energies, with a classical Monte Carlo", "program": "The DFT code and UppASD 6.0.2", "known_error": "On insulators in our tests, it came within a quarter of the measured ordering temperature for 8 of 17, and was mostly too high."}, "notes": ["The couplings are from the energies of collinear orders, with the relaxed crystal held. 6 runs were made, in cells of up to 22 atoms. The k-meshes have 24 to 32 points.", "They are fitted to E = −Σ J e·e over pairs of unit vectors, so a positive J favours parallel spins. There are 3 couplings, out to 9.0 Å, which take in those of longer bonds. The fit has no separate term for one bond within that reach, at 8.98 Å, so its coupling is either missing or taken in by others. They have as many terms as there are energies, so nothing tests the fit.", "The magnons are from linear spin-wave theory without anisotropy.", "The Curie–Weiss temperature is much rougher than an ordering temperature, and can have the wrong sign where couplings compete.", "A coupling's neighbours are the number of such pairs that an atom of its first site has, on average.", "With the same couplings, quantum spins S would have mean-field and Curie–Weiss temperatures (S + 1)/S times as large as these classical ones.", "For Cr, Mn, Fe and Ni, r²SCAN's couplings are about 1.2 to 2.2 times too strong (judging by Alaei et al., arXiv:2504.15764). Classical spins order too low, which partly hides that in the temperature.", "The remaining notes are on the crystal's structure and ground state.", "r²SCAN can choose the wrong magnetic order, or give one to a crystal that really has none."], "caution": "The crystal's structure or ground state is in some doubt; see the notes after the results.", "structure": {"cell": {"a": 5.959, "c": 6.72}, "sites": [["Li", "1a", 0, 0, 0], ["Li", "1d", "1/3", "2/3", 0.5], ["Ni", "1b", 0, 0, 0.5], ["P", "2i", "2/3", "1/3", 0.3359], ["S", "6l", 0.3269, 0.0089, 0.2671]], "relaxed_in": "r²SCAN", "starting_structure": "a calculated one from the Alexandria database"}, "values": {"neel_temperature_K": 20, "mean_field_temperature_K": 24, "curie_weiss_temperature_K": 6.4, "model_keeps_the_order": true, "magnon_bandwidth_meV": 8.3, "fastest_magnon_speed_km_per_s": 2.4, "mean_spins_with_what_they_induce_μB": {"Ni": 2.0}, "chief_couplings": [{"pair": "Ni–Ni", "distance_Å": 5.96, "neighbours": 6, "spins": "parallel", "J_meV": 0.66}, {"pair": "Ni–Ni", "distance_Å": 6.72, "neighbours": 2, "spins": "opposed", "J_meV": -0.06}, {"pair": "Ni–Ni", "distance_Å": 8.98, "neighbours": 6, "spins": "opposed", "J_meV": -0.37}]}, "ground_state": {"method": "r²SCAN", "program": "dft", "energy_above_hull_meV_per_atom": 7, "magnetic_order": "antiferromagnetic"}, "notes_on_the_results": {"notes": ["All of one atom's couplings add up to: Ni +6.29 meV. In such a sum each counts as positive where it favours this order. In the model, parallel spins lie 2.3 meV per spin above this order, with the structure held.", "In the model this order is stable against every small turn, so no spiral, canting or other order lies lower.", "The remaining notes are on the crystal's structure and ground state.", "Without a U, the gap in r²SCAN of a compound with moments on an open d shell can be several times too narrow."]}, "run_times": {"this_property": ["r²SCAN single point, 6 runs (22 atoms, spin-polarised): from 31 s to 52 s (both of those: 24 k-points) on 4 vCPUs (Intel Xeon), summing to 4.2 min.", "UppASD, classical Heisenberg Monte Carlo temperature scan with the model's ground state and spin waves (2 spins and 14 couplings per cell, supercells of some thousands of spins): 19 s on 16 vCPUs (AMD EPYC).", "Together these used 22 vCPU-minutes."]}}